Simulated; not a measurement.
{"fragment": "SiHCl3", "formula": "SiHCl3", "covered_by": "(Cp)*, 3 in the cell, or 1.9 a nm²", "abbreviations": {"Cp": "cyclopentadienyl, C5H5"}, "face": "CoSi(100)", "about": "Part of a network of reactions for the thermal atomic layer deposition of CoSi on itself. The slab was cut from the crystal at rev-vdW-DF2's lattice (a = 4.419 Å), and is 7.5 Å thick, with its lowest 50% of atoms held and Co and Si outermost. In rev-vdW-DF2 it had the lowest surface energy, by only 1 to 3%, of 29 endings of 6 low-index faces that aren't polar, each in its smallest cell, at chemical potentials midway between those of the film's equilibria with its two neighbouring solids. In rev-vdW-DF2's tests of this slab with Cl, CO and an adatom, a finer k-mesh than the energies' moved an energy of adsorption by up to 0.008 eV (0.5%), a wider cell (where the site was the same) by 0.005 eV (0.3%), and more held layers by 0.01 eV (0.7%), where the percentages are of those energies' mean size. The clean slab has no moment in rev-vdW-DF2, but r²SCAN+rVV10 has a magnetic state that is 20 meV an atom lower, which isn't used.", "method": "Plane-wave PAW DFT in our DFT code. rev-vdW-DF2 made the structures and vibrations, from starts that learned potentials proposed, and r²SCAN+rVV10, optB88-vdW and RPBE are single points on those structures. optB88-vdW is close kin to rev-vdW-DF2, so their agreement shows little. RPBE has no dispersion, so it binds large fragments too weakly, to the slab and to each other. A star marks what is adsorbed. Energies are electronic, with no zero-point energy unless they say so. PET-MAD ran with D3 dispersion. The slab is Co64Si64, with its lowest 64 atoms held, in a cell of 1.56 nm² by 27.5 Å, with a dipole correction. Its k-mesh is 2×2 shifted for structures and 2×2 shifted for energies, which are extrapolated from a Gaussian smearing of 0.2 eV. Each energy had a search for lower electronic states. rev-vdW-DF2's also tested for a magnet, and the other methods have spin only where it found one. In a bond or a structure the slab's atoms are marked (s) and the layer's (l), and z is from the slab's highest atom under the layer alone. Atoms count as bonded within 1.22 times the sum of their covalent radii plus 0.1 Å, and hollows of different stacking aren't told apart. Wavenumbers are with the slab held still, so by the reduced mass the stretch of a bond to one of its atoms is too low, by up to about half where that atom is much the lighter. The layer is held still too, so the stretch of a heavy atom's bond to one of its light atoms can be several times too low. The layer's copies are spectators, and whatever the equation names is added to them. Every structure has that same count, which stay whole on the slab but are arranged anew, and its energy is taken against the layer alone, as its own search arranged it, which needn't be the lowest way. What is added can squeeze the spectators into the rest of a small cell, which can cost more than on a wide face at this coverage. Only a metal atom that is added, bare or in a complex, may bond to spectators, and not if one of its ligands is their like. Any other bond to one counts as another species, and so as another step. Whether such a layer would form, or last at a process's temperature, isn't tested here.", "the_layer_alone_in_rev-vdW-DF2": {"copies_by_their_bonds": {"C to 1 Co (×2); C to 1 Si": 3}}, "known_errors": ["Against 9 binding energies of H, O and small molecules on Ru, Rh and Ir, derived from measurements, the mean absolute error was 0.33 eV (29% of the mean size) in rev-vdW-DF2, 0.49 (43%) in r²SCAN+rVV10, 0.33 (29%) in optB88-vdW and 0.29 (25%) in RPBE. In rev-vdW-DF2, all of them were too strong. RPBE's error is mostly that of NH₃ and two alkanes, which it binds too weakly or not at all. In rev-vdW-DF2, 7 differences between them of over 0.2 eV (0.61 on average) were 25% off, and 100% had the right sign. So rev-vdW-DF2 missed our pass mark (0.2 eV and 25%, with differences under 50% off and 85% right in sign). Trends between faces are barely tested. No measured case had a halogen, a precursor or a large ligand, or was on Mo or a compound.", "That check is of clean faces. Among spectators only two values were checked, water's binding among O on Ru and CO's barrier to burning among O on Rh (with 0.44 of a layer, against the measured 0.5), and the mean absolute error was 0.18 eV (20% of the mean size) in rev-vdW-DF2, 0.33 (37%) in r²SCAN+rVV10, 0.18 (21%) in optB88-vdW and 0.27 (30%) in RPBE. These are too few for a pass.", "A lower arrangement may exist. A fragment that is no step's reactant has seldom had such a start.", "Of 161 random states and tops on covered faces, a search twice as long from another seed found one lower by over 0.1 eV for 29 (18%), by 1.12 eV at most, and only a higher one for 25. It found one for 1 of the 2 that had none.", "In 14 random cases with no spin in the narrower cells, VASP's r²SCAN+rVV10 gave the saddles' heights over their two ends within 0.008 eV of this program's on average (1.0% of their mean size), and 0.04 eV at worst."], "search": "The learned potential PET-MAD relaxed 56 starts, and then 32 changes to the lowest. The starts brought the free molecule down onto the layer or into a hole in it, or took its poses from the clean face, so a lower form may lie behind a barrier. Some were set aside, as it broke up (3 starts). Another learned potential relaxed the lowest again. DFT relaxed 5 of the proposed structures.", "reaction": "SiHCl3(g) → SiHCl3*", "its_energy_eV": {"covered": {"rev-vdW-DF2": -0.69, "r²SCAN+rVV10": -0.77, "optB88-vdW": -0.8, "RPBE": 0.25, "range": "1.05 eV, 167% of their mean size (0.11 eV without RPBE)", "signs": "differ, but only by RPBE's"}, "clean": {"r²SCAN+rVV10": -1.27, "optB88-vdW": -1.19, "RPBE": 0.01}}, "rise_from_the_clean_face_eV": {"optB88-vdW": 0.4, "RPBE": 0.24, "signs": "agree"}, "in_rev-vdW-DF2": {"bonded": "Cl to 1 Co", "bonded_on_the_clean_face": "Si to 1 Co; Cl to 1 Co (×2)", "bonds_to_the_slab_Å": {"Cl5–Co(s)": [2.43]}, "own_bonds_Å": {"Cl1–Si2": 2.05, "Si2–H3": 1.48, "Si2–Cl4": 2.04, "Si2–Cl5": 2.09}, "bader_charge_e": -0.04, "bader_charges_e": {"Cl1": -0.73, "Si2": 2.76, "H3": -0.61, "Cl4": -0.72, "Cl5": -0.72}, "work_function_eV": {"the_layer_alone": 4.33, "with_it": 4.26}, "wavenumbers_cm-1": "19 22 29 53 58 93 165 176 229 444 528 568 715 743 2199", "to_the_nearest_spectators_Å": ["H3–H(l) 2.46", "Cl5–H(l) 3.05", "Cl1–H(l) 5.19"], "structure_Å": "Cl1 0.00 0.00 3.42; Si2 2.02 -0.04 3.11; H3 2.43 1.00 2.15; Cl4 3.01 0.17 4.89; Cl5 2.56 -1.90 2.34; Co(s) 2.27 -1.89 -0.07; H(l) 1.14 3.09 2.03; H(l) 5.57 -1.48 2.41; H(l) -2.71 4.29 2.31"}, "notes": ["Some of the clean face's values are from a cell of another width.", "SiHCl3* is bound differently on the clean face (Si to 1 Co; Cl to 1 Co (×2)), so the two faces' values are of unlike states."], "doubts": ["Some of these results are doubtful; see the notes after them."], "notes_on_the_results": {"doubts": ["SiHCl3* on the clean face has a pose 0.54 eV lower in rev-vdW-DF2 that counts as broken, though its Si–H distance is only 1.91 Å, so its energy depends on where a bond is taken to end.", "In rev-vdW-DF2 4 of 5 starts of SiHCl3* on the clean face didn't stay as they were. The lowest of those became SiCl3* + H*, 0.54 eV below the given state, which may be short-lived.", "On PET-MAD 16 of 112 starts of SiHCl3* on the clean face broke up, so it may split as it lands. Its state is only the lowest that stayed whole."]}, "run_times": ["a search for a fragment's layers with the learned potential PET-MAD (228 atoms): 5,561 s on 16 vCPUs (AMD EPYC).", "anneals by molecular dynamics, and relaxations with a learned potential, and not DFT (158 atoms): 165 s on one shared H100.", "relaxations with a learned potential, and not DFT, 2 runs (158 to 163 atoms): 2 to 3 s each on one shared H100.", "rev-vdW-DF2 relaxation of a slab in our DFT code, 9 runs (158 to 163 atoms): 248 to 1,917 s each on 16 vCPUs (AMD EPYC, Intel Xeon).", "rev-vdW-DF2 single point on a slab in our DFT code, with a search for lower electronic states, 4 runs (158 to 163 atoms): 54 to 3,069 s each on 16 vCPUs (AMD EPYC).", "a search for a fragment's poses with the learned potential PET-MAD (133 atoms): 1,006 s on 16 vCPUs (AMD EPYC).", "a search for a fragment's poses among spectators with the learned potential PET-MAD (163 atoms): 887 s on 16 vCPUs (Intel Xeon).", "r²SCAN+rVV10 single point on a slab in our DFT code, with a search for lower electronic states, 2 runs (158 to 163 atoms): 269 to 270 s each on 16 vCPUs (AMD EPYC).", "optB88-vdW single point on a slab in our DFT code, with a search for lower electronic states, 2 runs (158 to 163 atoms): 95 to 112 s each on 16 vCPUs (AMD EPYC, Intel Xeon).", "RPBE single point on a slab in our DFT code, with a search for lower electronic states, 2 runs (158 to 163 atoms): 46 to 104 s each on 16 vCPUs (AMD EPYC, Intel Xeon).", "rev-vdW-DF2 force constants of an adsorbate by finite differences in our DFT code (163 atoms): 1,449 s on 16 vCPUs (AMD EPYC)."]}